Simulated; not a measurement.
{"material": "TiN(001) on BN(0001) (layered boron nitride structure)", "family": "metal films on covalent crystals", "design": {"metal": "TiN(001)", "substrate": "hBN(0001)"}, "interface": "TiN(001) on BN(0001) (layered boron nitride structure)", "metal_structure": "rock salt", "model": "A clean film on a clean face, at 0 K. It is strained to a common cell with at least six of its atoms to a layer, and never to a smaller one or a multiple of that, even where the two lattices match, so it usually meets the face at many different sites. The work of adhesion is the work to part them, or twice the metal's surface energy if that is less. The contact angle follows from it by the Young–Dupré equation.", "method": "r²SCAN+rVV10 with PAW at 450 eV, in the DFT code. The learned potential PET-MAD searched for the face's reconstruction and the film's placing, and DFT relaxed the lowest that it found, with the ceramic's lower half held and the film's outer layers rigid. There is no dipole correction. Each material's crystal and surface energy, and an insulator's band edges, were calculated once beforehand, and aren't among this design's timed runs.", "check_against_measurements": {"summary": "This method failed its check. The work of adhesion was compared with published wetting, mostly read at second hand. Nearly all is of liquid drops, whose works were divided by 0.78, the median ratio of the liquids' measured tensions to the calculated surface energies. On 27 pairs, changes were 0.65 J/m² off, where 0.45 was allowed and predicting none gives 0.61, and the values were 0.7 J/m² too high on average, perhaps because the measured faces were oxidised. Changes of metal on one crystal were 0.44 off, against 0.70, and changes of crystal 0.92, against 0.36. The angle was not scored, and the height and the barrier are unchecked. Only six of the listed crystals were compared, and no film of Sb, Bi or a compound.", "properties": {}}, "warnings": ["The film is perfectly ordered, and none of its elements is let gather at a face. Its contact angle is only formal."], "work_of_adhesion_J_per_m2": 0.51, "work_to_part_J_per_m2": 0.51, "work_to_part_before_sides_relax_J_per_m2": 0.58, "work_to_part_by_PET_MAD_J_per_m2": 0.06, "given_back_as_sides_relax_J_per_m2": {"film": 0.01, "ceramic": 0.06}, "contact_angle_degrees": 136, "metal_surface_energy_J_per_m2": 1.78, "ceramic_surface_energy_mean_of_both_faces_J_per_m2": 0.2, "first_layer_above_highest_ceramic_atom_angstrom": 2.95, "first_layer_to_nearest_ceramic_atom": {"N–B": {"least_angstrom": 3.01, "mean_angstrom": 3.12, "film_atoms": 3, "film_atoms_near_the_least": 3, "near_means_within_angstrom": 0.35}, "N–N": {"least_angstrom": 3.17, "mean_angstrom": 3.19, "film_atoms": 3, "film_atoms_near_the_least": 3, "near_means_within_angstrom": 0.35}, "Ti–B": {"least_angstrom": 3.34, "mean_angstrom": 3.36, "film_atoms": 3, "film_atoms_near_the_least": 3, "near_means_within_angstrom": 0.35}, "Ti–N": {"least_angstrom": 3.01, "mean_angstrom": 3.16, "film_atoms": 3, "film_atoms_near_the_least": 3, "near_means_within_angstrom": 0.35}}, "in_the_top_angstrom_of_a_cell_of_the_bare_face": "1 N and 1 B", "area_angstrom2": 27.1, "film_principal_strains": [0.0251, -0.0136], "angle_as_laid_between_film_shortest_in_plane_bond_and_face_shortest_repeat_degrees": 0.0, "k_mesh": [6, 4, 1], "electron_barrier_with_HSE06_edges_eV": 1.49, "ceramic_HSE06_gap_on_its_mesh_eV": 5.73, "barrier_range_over_the_middle_atoms_eV": 0.04, "barrier_definition": "The bulk's HSE06 conduction edge, lined up on the electrostatic potential at the slab's middle atoms, less the slab's r²SCAN+rVV10 Fermi level. The range is the span of those atoms' line-ups. That span is between single sites of a thin, relaxed slab, and isn't the mean's error. In 173 test designs the innermost atoms alone moved the mean by at most about 0.25 eV.", "bulk_HSE06_and_r2SCAN_edges_seconds_on_16_CPUs": 17, "structure_relaxed_by_PET_MAD": {"cell_angstrom": [[-0.0, 4.331, 0.0], [-6.251, -2.166, 0.0], [0.0, 0.0, 31.817]], "elements": ["B", "B", "B", "B", "B", "N", "N", "N", "N", "N", "B", "B", "B", "B", "B", "N", "N", "N", "N", "N", "B", "B", "B", "B", "B", "N", "N", "N", "N", "N", "B", "B", "B", "B", "B", "N", "N", "N", "N", "N", "Ti", "Ti", "Ti", "N", "N", "N", "Ti", "Ti", "Ti", "N", "N", "N", "Ti", "Ti", "Ti", "N", "N", "N", "Ti", "Ti", "Ti", "N", "N", "N"], "positions_angstrom": [[-3.741, 0.726, 5.502], [-1.24, 0.726, 5.502], [-2.49, 2.892, 5.502], [-4.991, -1.439, 5.502], [-6.241, 0.726, 5.502], [-4.991, 1.448, 5.5], [-2.49, 1.448, 5.5], [-3.741, -0.718, 5.5], [-6.241, -0.718, 5.5], [-1.24, 3.614, 5.5], [-5.001, 1.444, 8.813], [-2.5, 1.444, 8.813], [-3.751, -0.722, 8.813], [0.0, 1.444, 8.813], [-1.25, 3.609, 8.813], [-3.751, 0.722, 8.813], [-1.25, 0.722, 8.813], [-2.5, 2.887, 8.813], [-5.001, -1.444, 8.813], [0.0, 2.887, 8.813], [-3.753, 0.72, 12.365], [-1.253, 0.721, 12.363], [-2.503, 2.886, 12.366], [-5.003, -1.445, 12.362], [-0.002, 2.886, 12.361], [-5.004, 1.443, 12.362], [-2.503, 1.442, 12.366], [-3.753, -0.723, 12.365], [-0.003, 1.442, 12.361], [-1.253, 3.608, 12.363], [-5.027, 1.379, 15.878], [-2.529, 1.382, 15.838], [-3.777, -0.783, 15.844], [-0.028, 1.378, 15.89], [-1.279, 3.545, 15.872], [-3.778, 0.66, 15.837], [-1.278, 0.658, 15.878], [-2.528, 2.825, 15.834], [-5.028, -1.508, 15.888], [-0.027, 2.823, 15.903], [-2.209, 0.524, 20.1], [-0.126, 2.692, 20.094], [-4.293, 2.689, 20.099], [-0.125, 0.532, 19.927], [-4.291, 0.531, 19.928], [-2.21, 2.695, 19.926], [-2.21, 2.693, 22.107], [-0.128, 0.528, 22.106], [-4.296, 0.528, 22.106], [-2.21, 0.527, 22.082], [-0.126, 2.692, 22.08], [-4.293, 2.692, 22.082], [-2.209, 0.53, 24.204], [-0.125, 2.695, 24.204], [-4.293, 2.695, 24.204], [-0.125, 0.53, 24.204], [-4.293, 0.53, 24.204], [-2.209, 2.695, 24.204], [-2.209, 2.695, 26.317], [-0.125, 0.53, 26.317], [-4.293, 0.53, 26.317], [-2.209, 0.53, 26.317], [-0.125, 2.695, 26.317], [-4.293, 2.695, 26.317]]}, "structure_relaxed_by_DFT": {"cell_angstrom": [[-0.0, 4.331, 0.0], [-6.251, -2.166, 0.0], [0.0, 0.0, 31.817]], "elements": ["B", "B", "B", "B", "B", "N", "N", "N", "N", "N", "B", "B", "B", "B", "B", "N", "N", "N", "N", "N", "B", "B", "B", "B", "B", "N", "N", "N", "N", "N", "B", "B", "B", "B", "B", "N", "N", "N", "N", "N", "Ti", "Ti", "Ti", "N", "N", "N", "Ti", "Ti", "Ti", "N", "N", "N", "Ti", "Ti", "Ti", "N", "N", "N", "Ti", "Ti", "Ti", "N", "N", "N"], "positions_angstrom": [[-3.741, 0.726, 5.502], [-1.24, 0.726, 5.502], [-2.49, 2.892, 5.502], [-4.991, -1.439, 5.502], [-6.241, 0.726, 5.502], [-4.991, 1.448, 5.5], [-2.49, 1.448, 5.5], [-3.741, -0.718, 5.5], [-6.241, -0.718, 5.5], [-1.24, 3.614, 5.5], [-5.001, 1.444, 8.813], [-2.5, 1.444, 8.813], [-3.751, -0.722, 8.813], [0.0, 1.444, 8.813], [-1.25, 3.609, 8.813], [-3.751, 0.722, 8.813], [-1.25, 0.722, 8.813], [-2.5, 2.887, 8.813], [-5.001, -1.444, 8.813], [0.0, 2.887, 8.813], [-3.754, 0.661, 12.211], [-1.254, 0.662, 12.212], [-2.504, 2.827, 12.21], [-5.004, -1.504, 12.212], [-0.003, 2.828, 12.213], [-5.004, 1.384, 12.214], [-2.504, 1.383, 12.208], [-3.754, -0.782, 12.208], [-0.003, 1.384, 12.217], [-1.253, 3.549, 12.212], [-5.005, 1.272, 15.654], [-2.515, 1.279, 15.515], [-3.757, -0.887, 15.537], [-0.013, 1.27, 15.705], [-1.269, 3.439, 15.619], [-3.764, 0.555, 15.502], [-1.267, 0.554, 15.614], [-2.51, 2.72, 15.477], [-5.005, -1.612, 15.667], [-0.014, 2.719, 15.747], [-2.212, 0.61, 18.773], [-0.13, 2.776, 18.756], [-4.305, 2.776, 18.767], [-0.132, 0.611, 18.644], [-4.299, 0.61, 18.633], [-2.216, 2.776, 18.628], [-2.213, 2.78, 20.769], [-0.131, 0.611, 20.78], [-4.304, 0.612, 20.772], [-2.217, 0.614, 20.77], [-0.132, 2.777, 20.772], [-4.298, 2.778, 20.77], [-2.216, 0.613, 22.895], [-0.132, 2.778, 22.895], [-4.3, 2.778, 22.895], [-0.132, 0.613, 22.896], [-4.3, 0.613, 22.896], [-2.216, 2.778, 22.896], [-2.216, 2.778, 25.008], [-0.132, 0.613, 25.008], [-4.3, 0.613, 25.008], [-2.216, 0.613, 25.008], [-0.132, 2.778, 25.008], [-4.3, 2.778, 25.008]]}, "notes_on_the_results": {"warnings": ["The ceramic's top, from which the height is taken, is at its highest N, and 0.36 Å above the bare face's. Of the atoms in its outer 1 Å, 4 of 5 N have risen by 0.11 to 0.36 Å and 5 of 5 B have risen by 0.13 to 0.32 Å. The rest have kept their heights within 0.1 Å.", "The ceramic itself would cleave for less than the work of adhesion, at 0.40 J/m²."]}, "run_times": ["search of a film's placings with PET-MAD (64 atoms): 92 s on 16 vCPUs (AMD EPYC).", "r²SCAN+rVV10 relaxation of a slab, 5 runs (24 to 64 atoms): 26 to 327 s each on 16 vCPUs (AMD EPYC, Intel Xeon).", "r²SCAN+rVV10 levels of a slab (64 atoms): 32 s on 16 vCPUs (Intel Xeon)."]}